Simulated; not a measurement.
{"material": "amorphous Si₅₂H₂₅C₂₃ at 2.187 g/cm³", "nominal_atomic_percent": {"C": 23.0, "H": 25.0, "Si": 52.0}, "how_its_cells_were_made": "Learned potentials (NEPs) cooled 6 melts of about 120 atoms (starting temperature 2800 to 3100 K) at 6.1 to 27 K/ps, at the stated density. Of several coolings of each, the amorphous one of lowest energy was annealed by the learned potential PET-MAD. The amorphous ones were 1 from NEP89 and 5 from the NEP fitted to PBEsol. VASP, in r²SCAN+rVV10 without spin, then relaxed each glass's atoms at 0 K. Springs hindered gas molecules from forming while it was hot. The density is an input. So fast a quench leaves far more dangling bonds than a real film has, and the composition may really crystallise or unmix.", "remarks": ["Some of these results are doubtful; see the notes after them."], "cell": "Number 5 of 6. One cell's values scatter about the glass's.", "atoms_in_the_cell": {"C": 27, "H": 30, "Si": 62}, "structure": {"method": "A learned potential's quench, last relaxed in r²SCAN+rVV10 by our DFT code.", "cubic_cell_side_angstrom": 11.675, "positions_angstrom": {"C": [[3.54, 2.52, 8.77], [9.94, 1.86, 3.24], [11.48, 9.52, 2.25], [1.08, 3.17, 2.83], [7.79, 0.19, 4.76], [8.77, 4.2, 11.53], [1.98, 11.21, 3.76], [6.64, 9.23, 3.11], [6.59, 3.36, 9.75], [4.99, 0.7, 11.12], [4.0, 4.69, 10.4], [8.03, 1.17, 11.45], [3.75, 1.62, 2.32], [10.44, 10.79, 4.68], [11.01, 2.83, 0.42], [6.1, 3.12, 0.88], [8.93, 10.93, 2.07], [4.16, 10.21, 1.72], [4.65, 11.16, 4.61], [6.16, 5.83, 0.39], [2.29, 2.44, 11.47], [0.16, 0.46, 1.25], [6.27, 0.51, 2.25], [10.2, 9.59, 11.4], [6.91, 10.1, 0.08], [3.23, 2.22, 5.31], [3.65, 4.62, 1.84]], "H": [[9.51, 9.5, 8.7], [0.92, 9.4, 5.37], [8.51, 9.49, 6.17], [2.14, 5.76, 6.18], [7.48, 7.7, 8.88], [1.39, 5.73, 3.74], [3.01, 9.39, 8.06], [0.69, 7.31, 5.22], [9.91, 2.37, 6.65], [5.59, 8.85, 8.06], [1.17, 4.1, 5.48], [0.56, 1.83, 5.18], [2.62, 0.22, 9.74], [10.81, 7.42, 7.75], [9.32, 11.57, 7.16], [11.5, 10.8, 9.17], [3.88, 5.52, 6.74], [9.9, 1.89, 9.96], [2.59, 10.66, 11.1], [0.34, 1.07, 10.13], [4.49, 9.73, 10.59], [0.65, 9.31, 7.67], [7.35, 10.45, 7.79], [1.7, 1.15, 7.41], [5.71, 0.98, 6.44], [6.34, 1.34, 8.16], [10.78, 7.99, 4.54], [0.86, 11.55, 6.33], [4.93, 6.8, 8.84], [6.78, 7.56, 6.91]], "Si": [[10.19, 10.36, 9.72], [8.82, 0.72, 9.79], [5.2, 4.85, 6.89], [9.86, 5.05, 4.31], [3.37, 0.83, 4.0], [2.06, 7.18, 5.79], [8.44, 9.02, 2.5], [8.93, 5.3, 6.46], [2.63, 3.0, 1.68], [11.32, 2.07, 2.16], [10.16, 6.21, 8.35], [10.5, 10.77, 1.19], [7.24, 2.05, 5.0], [8.85, 6.5, 2.81], [4.7, 11.54, 6.51], [8.56, 3.01, 6.7], [6.62, 5.9, 2.27], [3.21, 6.52, 1.79], [2.66, 9.87, 0.68], [3.11, 1.53, 7.16], [3.43, 1.34, 10.3], [6.37, 11.07, 3.79], [5.63, 10.69, 10.46], [6.81, 6.4, 5.98], [7.47, 2.22, 8.54], [0.61, 1.6, 11.49], [7.35, 5.02, 10.66], [5.98, 7.57, 3.85], [1.83, 7.76, 0.24], [4.01, 6.53, 9.99], [8.99, 10.87, 5.88], [11.36, 8.37, 0.79], [0.3, 4.93, 3.13], [8.44, 8.83, 0.04], [4.93, 3.79, 9.0], [6.38, 2.05, 11.14], [5.91, 10.3, 8.13], [1.16, 10.81, 2.13], [4.93, 3.2, 5.22], [2.44, 3.68, 9.99], [4.63, 0.29, 1.33], [9.31, 2.46, 11.55], [4.98, 7.29, 0.33], [3.52, 10.02, 3.58], [7.59, 11.59, 1.06], [5.75, 9.26, 1.36], [3.54, 7.67, 3.94], [8.72, 3.13, 3.45], [7.76, 3.94, 1.49], [0.34, 5.14, 9.64], [10.75, 6.22, 1.52], [4.88, 4.49, 0.41], [4.97, 4.43, 3.25], [10.65, 4.62, 11.58], [5.57, 2.28, 2.43], [1.87, 8.47, 7.81], [0.63, 10.82, 5.08], [8.38, 7.01, 9.86], [1.77, 7.07, 9.7], [9.33, 0.24, 3.6], [1.51, 2.87, 4.72], [10.42, 9.18, 3.73]]}}, "density": {"method": "It's an input.", "g_per_cm3": 2.19}, "pressure": {"method": "The static pressure at that density, in r²SCAN+rVV10 by our DFT code.", "known_error": "It was within 1.5 GPa of VASP's in 19 films. It depends on the quench, and isn't a prediction of a deposited film's stress.", "gpa": -1.2}, "thermal_conductivity": {"method": "Calculated by the harmonic theory of Allen and Feldman, in r²SCAN+rVV10 without spin, by our plane-wave PAW DFT code. That relaxed the cell's atoms again at its volume, to 0.003 eV/Å, and found its force constants by perturbation theory, at 500 eV and the k-point (¼, ¼, ¼). They were interpolated to 4×4×4 wavevectors, with the long-ranged forces of the Born charges. A mode's diffusivity sums its couplings to the others by the heat flux, and we gave that sum's delta function a Gaussian's standard deviation of 1.4 meV, which is four spacings of the lower half of the modes. The modes have Bose–Einstein statistics, and the structure is frozen at every temperature. Anharmonicity, the long free paths of sound waves, any electrons' heat and a film's interfaces are left out.", "known_error": "It failed its check, and can read far too low. For 17 films of silicon nitride, silicon and carbon at room temperature, it gave a median 0.7 of the measured value, and 0.4 to 1.0 for eight in ten. It told them apart no better than one constant does. Hydrogenated silicon came out at a third of the measured value, and a bulk diamond-like carbon at under a tenth. Three carbon films read 0.8 to 1.5 at room temperature, and 0.4 to 0.9 at 100 K.", "cautions": ["Some of these results are doubtful; see the notes after them."], "at_300_k_w_per_m_k": 0.686, "along_x_y_and_z_at_300_k_w_per_m_k": [0.816, 0.67, 0.573], "by_temperature_w_per_m_k": {"100 K": 0.333, "150 K": 0.475, "200 K": 0.572, "250 K": 0.639, "300 K": 0.686, "400 K": 0.746, "500 K": 0.78, "600 K": 0.8}, "notes_on_the_results": {"cautions": ["In this cell, halving or doubling the Gaussian changes the value at 100 K by 14%."]}}, "dielectric_response": {"method": "Perturbation theory in r²SCAN+rVV10 by our DFT code, on a shifted 2×2×2 mesh, with the ions' part from the harmonic modes at Γ. One soft mode can dominate that part in a cell.", "known_error": "These weren't checked against measurements, and defect levels in a quenched cell's gap can inflate them. In 16 cells the electronic constant was a median 7% above that of a method in VASP, and the static one 11%.", "electronic_dielectric_constant": 8.73, "static_dielectric_constant": 11.4, "mean_born_charges_e": {"C": -2.74, "H": -0.55, "Si": 1.46}}, "notes_on_the_results": {"remarks": ["The cells together hold free molecules, which a real film might lose: 1 CH4."]}, "run_times": ["r²SCAN+rVV10 relaxation, perturbation theory with a field and Allen–Feldman sums in our DFT code (119 atoms): 864 s on 16 vCPUs (AMD EPYC)."]}